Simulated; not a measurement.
{"formula": "Cs3Pa2UAs6", "space_group": "C2/m", "property": "orbital make-up of the electronic states", "method": {"name": "r²SCAN+rVV10, with Löwdin's projections of the states", "program": "our DFT code", "known_error": "In our tests on 61 crystals, our DFT code and VASP agreed within 0.05 eV on a centre and 1 point on a share nine times in ten, but another choice of orbitals often changes a share by 10 to 60% of itself, and typically moves a centre by 0.1 eV, or by 0.3 for an early metal's d and 0.7 for a metal's p."}, "notes": ["Our DFT code projects the states on free atoms' orbitals, made orthogonal by Löwdin's method, and our own script averages over energy, so counts and shares are approximate.", "A shell's centre is the mean energy of the middle 80% of its filled states, over all its element's atoms, and its marks are the means around their 10% and 90% points. Its count includes its share of the bonds, so a formally empty shell has one too.", "Energies are from the valence-band top, and states are counted down to −12 eV, or −17 for Cs 5p, Pa 6d, U 6d, As 4s and As 4p. A shell may have gaps between its marks, so its centre is a mean and needn't be a level. Weight in a distant band can pull a mark far out, and the centre too.", "In reality the 5f states of Pa and U are much changed by spin–orbit coupling and by correlation, which are left out, so their figures are only a rough guide.", "The shares of the highest filled and the lowest empty state are means over any states that are degenerate with them. Those within 0.3 eV can differ, since a flatter band nearby can outweigh that state.", "The rest of the states lies in shells that aren't named, such as most elements' outer s, or in no orbital, as between the atoms. Most metals' empty p shells aren't projected on, so their neighbours' counts and shares take in part of that weight.", "The empty d shell of Cs isn't projected on, so the other atoms' shares take in part of that weight.", "The d shells of Pa and U are wide enough to take in part of the neighbours' states, so their weight in the filled states can be too high.", "These states are calculated without spin–orbit coupling, which would split Cs 5p.", "The remaining notes are on the crystal's structure and ground state.", "Few compounds of Pa have been made, so a missing competing phase is likelier than usual.", "A partly filled 5f shell has several states in r²SCAN, and a calculation can end in one that is up to 0.1 eV per atom above the lowest, with another gap and another ranking of the magnetic orders.", "The ground state's moments on uranium are the spins alone, without the orbital moments that spin–orbit coupling brings. The real moments on uranium, and their order, may be quite different, or they may vanish.", "r²SCAN+rVV10 can choose the wrong magnetic order, or give one to a crystal that really has none."], "caution": "The crystal's structure or ground state is in some doubt; see the notes after the results.", "structure": {"cell": {"a": 7.391, "b": 12.802, "c": 8.658, "beta": 106.53}, "sites": [["Cs", "2a", 0, 0, 0], ["Cs", "4g", 0, 0.333, 0], ["Pa", "4h", 0, 0.1667, 0.5], ["U", "2d", 0, 0.5, 0.5], ["As", "4i", 0.2254, 0, 0.6717], ["As", "8j", 0.2231, 0.3341, 0.6716]], "relaxed_in": "r²SCAN+rVV10", "starting_structure": "a calculated one from the Alexandria database"}, "values": {"filled_shells": {"Cs 5p": {"electrons_per_atom": 5.9, "centre_eV": -8.91, "lower_mark_eV": -9.7, "upper_mark_eV": -8.5}, "Pa 6d": {"electrons_per_atom": 2.9, "centre_eV": null, "lower_mark_eV": null, "upper_mark_eV": -0.9}, "Pa 5f": {"electrons_per_atom": 1.6, "centre_eV": -0.6, "lower_mark_eV": -2.3, "upper_mark_eV": -0.2}, "U 6d": {"electrons_per_atom": 2.7, "centre_eV": null, "lower_mark_eV": null, "upper_mark_eV": -0.8}, "U 5f": {"electrons_per_atom": 2.8, "centre_eV": -0.46, "lower_mark_eV": -1.3, "upper_mark_eV": -0.2}, "As 4s": {"electrons_per_atom": 1.5, "centre_eV": -9.3, "lower_mark_eV": -10.1, "upper_mark_eV": -7.7}, "As 4p": {"electrons_per_atom": 3.7, "centre_eV": -1.29, "lower_mark_eV": -2.5, "upper_mark_eV": -0.3}}, "shares_within_0.3_eV_of_the_valence_band_top_percent": {"As 4p": 49, "U 5f": 27, "Pa 5f": 19, "Pa 6d": 1, "the rest": 3}, "shares_within_0.3_eV_of_the_conduction_band_bottom_percent": {"U 5f": 54, "Pa 5f": 25, "As 4p": 11, "Pa 6d": 5, "As 4s": 1, "the rest": 3}, "shares_of_the_highest_filled_state_percent": {"As 4p": 62, "Pa 5f": 19, "U 5f": 14, "the rest": 5}, "shares_of_the_lowest_empty_state_percent": {"U 5f": 65, "Pa 6d": 12, "Pa 5f": 12, "As 4p": 7, "As 4s": 1, "the rest": 3}}, "ground_state": {"method": "r²SCAN+rVV10", "program": "our DFT code", "energy_above_hull_meV_per_atom": 23, "magnetic_order": "antiferromagnetic", "kind_of_order_is_decided_in_this_method": false}, "notes_on_the_results": {"notes": ["Part of Pa 6d lies far down, among the s bands, which pull its lower mark down to −9.5 eV, and can pull its centre too, which comes out at −2.74 eV, so neither is given as a value.", "Part of U 6d lies far down, among the s bands, which pull its lower mark down to −9.5 eV, and can pull its centre too, which comes out at −2.73 eV, so neither is given as a value.", "The highest energy at which Cs 5p holds most of the states is −8.10 eV, with no empty range between that and the next filled states.", "The remaining notes are on the crystal's structure and ground state.", "The magnetic order is undecided, since the lowest states are too close to rank with confidence.", "The gap depends on the order: in r²SCAN+rVV10 and on the same k-points, another state, with a net moment of 1.0 μB per formula unit, has a gap that is 0.06 eV narrower.", "The ground state's band edges weren't searched for again with spin–orbit coupling, so its gap with that may be too wide.", "At its size, the gap in r²SCAN+rVV10 is typically 20 to 40% too narrow, by our tests, and can be under half the real one."]}, "run_times": {"this_property": ["Our DFT code, r²SCAN+rVV10 single point with density of states (24 atoms, 75 k-points, 324-point k-mesh for the density of states, spin-polarised): 14 min on 16 vCPUs (Intel Xeon)."]}}